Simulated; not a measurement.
{"formula": "MoTe2", "space_group": "P2_1/m", "property": "orbital make-up of the electronic states", "method": {"name": "r²SCAN+rVV10, with Löwdin's projections of the states", "program": "our DFT code", "known_error": "In our tests on 61 crystals, our DFT code and VASP agreed within 0.05 eV on a centre and 1 point on a share nine times in ten, but another choice of orbitals often changes a share by 10 to 60% of itself, and typically moves a centre by 0.1 eV, or by 0.3 for an early metal's d and 0.7 for a metal's p."}, "notes": ["Our DFT code projects the states on free atoms' orbitals, made orthogonal by Löwdin's method, and our own script averages over energy, so counts and shares are approximate.", "A shell's centre is the mean energy of the middle 80% of its filled states, over all its element's atoms, and its marks are the means around their 10% and 90% points. Its count includes its share of the bonds, so a formally empty shell has one too.", "Energies are from the Fermi level, and states are counted down to −17 eV. A shell may have gaps between its marks, so its centre is a mean and needn't be a level. Weight in a distant band can pull a mark far out, and the centre too.", "Densities of states are of both spins, and are converged to about 5%, except beside narrow peaks and in dips. Those at the Fermi level are averaged over about 0.1 eV, so beside a steep edge they take in its tail.", "The rest of the states lies in shells that aren't named, such as most elements' outer s, or in no orbital, as between the atoms. Most metals' empty p shells aren't projected on, so their neighbours' counts and shares take in part of that weight.", "These states are calculated without spin–orbit coupling, which would split Te 5p."], "structure": {"cell": {"a": 6.322, "b": 3.494, "c": 14.17, "beta": 92.65}, "sites": [["Mo", "2e", 0.1791, 0.25, 0.4929], ["Mo", "2e", 0.6807, 0.25, 0.0074], ["Te", "2e", 0.0838, 0.25, 0.1022], ["Te", "2e", 0.4078, 0.25, 0.8548], ["Te", "2e", 0.5615, 0.25, 0.3977], ["Te", "2e", 0.9356, 0.25, 0.6451]], "relaxed_in": "r²SCAN+rVV10", "starting_structure": "a calculated one from the Materials Project"}, "values": {"filled_shells": {"Mo 4d": {"electrons_per_atom": 5.4, "centre_eV": -2.66, "lower_mark_eV": -6.3, "upper_mark_eV": -1.0}, "Te 5s": {"electrons_per_atom": 1.8, "centre_eV": -11.51, "lower_mark_eV": -12.6, "upper_mark_eV": -7.2}, "Te 5p": {"electrons_per_atom": 4.1, "centre_eV": -3.22, "lower_mark_eV": -5.4, "upper_mark_eV": -1.1}}, "states_at_the_fermi_level_per_eV_per_atom": 0.21, "mean_states_per_eV_per_atom_in_ranges_from_the_fermi_level": {"−1.5 to 0 eV": 0.62, "−0.3 to 0 eV": 0.25, "0 to 0.3 eV": 0.24, "0 to 1.5 eV": 0.52}, "shares_at_the_fermi_level_percent": {"Te 5p": 62, "Mo 4d": 33, "Te 5s": 1, "the rest": 3}, "states_at_the_fermi_level_per_eV_per_atom_of_its_element": {"Mo 4d": 0.21, "Te 5s": 0.003, "Te 5p": 0.2}}, "ground_state": {"method": "r²SCAN+rVV10", "program": "our DFT code", "energy_above_hull_meV_per_atom": 15, "magnetic_order": "none"}, "notes_on_the_results": {"notes": ["Within 1.5 eV of the Fermi level the density of states, per eV and atom and averaged over about 0.1 eV, is highest (1.06) at −1.10 eV. Within 1.5 eV of the Fermi level it is lowest (0.18) at +0.05 eV.", "The remaining notes are on the crystal's structure and ground state.", "The crystal lies 15 meV per atom above another structure of this formula, a measured one (COD 9009147) in space group P6_3/mmc."]}, "run_times": {"this_property": ["Our DFT code, r²SCAN+rVV10 single point with density of states (12 atoms, 180 k-points, 1,045-point k-mesh for the density of states): 43 s on 16 vCPUs (AMD EPYC)."]}}